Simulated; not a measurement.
{"formula": "BaCaZnSb2", "space_group": "Cmc2_1", "property": "Mössbauer parameters", "of": {"nucleus": "121Sb"}, "method": {"name": "r²SCAN+rVV10", "program": "dft", "known_error": "In our tests its isomer shifts missed 16 measured ones by 0.5 mm/s on average, and its quadrupole couplings missed 83 measured ones of various elements, three of them Sb's, by 10% in the median."}, "notes": ["The parameters are for atoms at rest. Velocities are for the γ ray of 37.13 keV. The coupling is eQVzz, for the ground level's tabulated quadrupole moment Q of −543 mb (Stone, IAEA, INDC(NDS)-0833, 2021). A site's number counts its element's sites in the structure's order.", "The isomer shift is against InSb, from the density at the nucleus by a straight line that is fitted to the measured shifts of 16 sites. In our tests that line put InSb itself at +0.47 mm/s, and not at zero. How well it ranks similar crystals hasn't been tested.", "Spin–orbit coupling is left out, which can move the gradients at and beside Sb. In our tests it moved some heavy elements' by next to nothing, and Bi's in Bi₂Se₃ by over half.", "The remaining notes are on the crystal's structure and ground state.", "With spin–orbit coupling a gap in r²SCAN+rVV10 is usually too narrow, so it needn't be nearer the real one than the gap without."], "caution": "The crystal's structure or ground state is in some doubt; see the notes after the results.", "values": {"sites": {"Sb1": {"isomer_shift_mm_per_s": 1.1, "quadrupole_coupling_mm_per_s": 7.28, "Vzz_1e21_V_per_m2": -16.6, "asymmetry": 0.58, "Vzz_axis": "at 85° to its shortest bond (to Zn)"}, "Sb2": {"isomer_shift_mm_per_s": 1.14, "quadrupole_coupling_mm_per_s": -7.32, "Vzz_1e21_V_per_m2": 16.7, "asymmetry": 0.77, "Vzz_axis": "at 32° to its shortest bond (to Zn)"}}, "mean_isomer_shift_mm_per_s": 1.12}, "structure": {"cell": {"a": 4.639, "b": 18.239, "c": 7.35}, "sites": [["Ba", "4a", 0, 0.2018, 0], ["Ca", "4a", 0, 0.0165, 0.2797], ["Zn", "4a", 0, 0.4121, 0.1242], ["Sb", "4a", 0, 0.1572, 0.5261], ["Sb", "4a", 0, 0.4409, 0.5009]], "relaxed_in": "r²SCAN+rVV10", "starting_structure": "a guess, made by putting other elements into another crystal's structure, and relaxing or resizing it with learned potentials"}, "ground_state": {"method": "r²SCAN+rVV10", "program": "dft", "energy_above_hull_meV_per_atom": 0, "magnetic_order": "none"}, "notes_on_the_results": {"notes": ["By Löwdin's projections, Sb1's valence shell holds 1.61 s and 4.24 p electrons, of which the p orbital along the axis of Vzz holds 1.47 electrons, and the two across it 1.38 each on average; Sb2's valence shell holds 1.59 s and 4.23 p electrons, of which the p orbital along the axis of Vzz holds 1.36 electrons, and the two across it 1.44 each on average. These counts move charge from anions to cations, so they compare only between sites with like neighbours, and to about 0.03 electron. In our tests an imbalance of under 0.2 electron followed the gradient poorly. In a few test crystals an s electron was worth about −19 mm/s of shift, and a p electron +1.", "The remaining notes are on the crystal's structure and ground state.", "In r²SCAN+rVV10, a gap as narrow as this crystal's is often half the real one, or less."]}, "run_times": {"this_property": ["r²SCAN+rVV10 single point with electric field gradients (10 atoms, 120 k-points): 32 s on 4 vCPUs (AMD EPYC).", "r²SCAN+rVV10 single point (10 atoms, 120 k-points): 47 s on 4 vCPUs (AMD EPYC).", "Together these used 5.3 vCPU-minutes."]}}